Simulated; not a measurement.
{"formula": "TiO", "space_group": "C2/m", "property": "orbital make-up of the electronic states", "method": {"name": "r²SCAN+U (U = 1.4 eV on Ti), with Löwdin's projections of the states", "program": "our DFT code", "known_error": "In our tests on eleven compounds of Cr to Ni, VASP's U, which acts on other orbitals than our DFT code's, gave the d states 1 to 9 points more of the valence edge, in one made the lowest empty state another band's, and moved the d states' centre up by up to 0.4 eV and the anion's p down by up to 0.6 in the five where those were compared, while another choice of orbitals often changes a share by 10 to 60% of itself."}, "notes": ["Our DFT code projects the states on free atoms' orbitals, made orthogonal by Löwdin's method, and our own script averages over energy, so counts and shares are approximate.", "A shell's centre is the mean energy of the middle 80% of its filled states, over all its element's atoms, and its marks are the means around their 10% and 90% points. Its count includes its share of the bonds, so a formally empty shell has one too.", "What a shell has below the lowest energy that is counted, as in the 2s bands of N, O and F, is left out, so its count can be short.", "Energies are from the valence-band top, and states are counted down to −12 eV. A shell may have gaps between its marks, so its centre is a mean and needn't be a level. Weight in a distant band can pull a mark far out, and the centre too.", "The U lowers the filled states of the shell that it acts on and raises the empty ones, so these figures depend on its size.", "The shares of the highest filled and the lowest empty state are means over any states that are degenerate with them. Those within 0.3 eV can differ, since a flatter band nearby can outweigh that state.", "The rest of the states lies in shells that aren't named, such as most elements' outer s, or in no orbital, as between the atoms. Most metals' empty p shells aren't projected on, so their neighbours' counts and shares take in part of that weight.", "The remaining notes are on the crystal's structure and ground state.", "A real form can lie above another if it is made at high pressure or temperature. DFT can also misrank two forms, as r²SCAN puts rutile above anatase, and hcp Co above bcc.", "r²SCAN+U can choose the wrong magnetic order, or give one to a crystal that really has none.", "A U can give moments to a compound with one d electron that really has none, as it does the metal SrVO₃, and VO₂, whose ions really pair."], "caution": "The crystal's structure or ground state is in some doubt; see the notes after the results.", "structure": {"cell": {"a": 9.487, "b": 4.188, "c": 5.884, "beta": 107.88}, "sites": [["Ti", "2a", 0, 0, 0], ["Ti", "4i", 0.3375, 0, 0.6697], ["Ti", "4i", 0.3565, 0, 0.1693], ["O", "2d", 0, 0.5, 0.5], ["O", "4i", 0.1753, 0, 0.3234], ["O", "4i", 0.1778, 0, 0.8497]], "relaxed_in": "r²SCAN+U (U = 1.4 eV on Ti)", "starting_structure": "a measured one from the Crystallography Open Database"}, "values": {"filled_shells": {"Ti 3d": {"electrons_per_atom": 2.5, "centre_eV": -2.71, "lower_mark_eV": -7.2, "upper_mark_eV": -0.5}, "O 2p": {"electrons_per_atom": 5.0, "centre_eV": -6.31, "lower_mark_eV": -7.7, "upper_mark_eV": -4.8}}, "shares_within_0.3_eV_of_the_valence_band_top_percent": {"Ti 3d": 87, "O 2p": 8, "the rest": 4}, "shares_within_0.3_eV_of_the_conduction_band_bottom_percent": {"Ti 3d": 90, "O 2p": 8, "the rest": 2}, "shares_of_the_highest_filled_state_percent": {"Ti 3d": 88, "O 2p": 11, "the rest": 1}, "shares_of_the_lowest_empty_state_percent": {"Ti 3d": 87, "O 2p": 12, "the rest": 1}}, "ground_state": {"method": "r²SCAN+U", "program": "our DFT code", "energy_above_hull_meV_per_atom": 19, "magnetic_order": "antiferromagnetic"}, "notes_on_the_results": {"notes": ["The remaining notes are on the crystal's structure and ground state.", "Another structure of this formula, one from the Materials Project in space group P-62m, lies 6 meV per atom below the crystal.", "The lowest calculated mixture of competing phases rests on the fitted energy of Ti, with which that metal's compounds are usually off by 0.1 eV for each of its atoms, and seldom by over 0.3. Alloys and other metal-rich compounds of Ti are left out in r²SCAN+U, and one of them might lower the mixture.", "The electrons with a U may settle in several states, and this is the lowest that a search found in this cell."]}, "run_times": {"this_property": ["Our DFT code, r²SCAN+U single point with density of states (20 atoms, 9×9×9 k-mesh, 15×15×15 k-mesh for the density of states, spin-polarised): 7.2 min on 16 vCPUs (Intel Xeon)."]}}